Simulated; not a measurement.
{"conductor": "Mo (bcc)", "boundary": "Σ17 (530)[001] symmetric tilt boundary", "disorientation_deg": 28.1, "guest": "Ru", "series": ["The resistance that guests add to the Σ17 (530)[001] symmetric tilt boundary of Mo (bcc)", "The resistance that Ru adds to conductors' grain boundaries"], "method": "Landauer transmission at zero bias between two semi-infinite perfect crystals, from plane-wave PAW DFT in our DFT code, in r²SCAN, PBEsol and LAK (the meta-GGA of Lebeda, Aschebrock and Kümmel), all on one structure. The junction's potential comes from a slab of 92 atoms, with about 15 Å or more of each crystal, k-points that span 38 Å or more, a Gaussian smearing of 0.1 eV and no search for lower electronic states. Each crystal's potential comes from a bulk run of its own. The plane waves fade out smoothly around 450 eV in r²SCAN, 360 eV in PBEsol and 570 eV in LAK. The conductance per area, G, is averaged over the electrons' energies at 300 K, with the atoms at rest, and is summed over 1,052 inequivalent k-points in r²SCAN, which the program refined. With G₁ and G₂ the perfect crystals' ballistic conductances, the specific resistance is 1/G − (1/G₁ + 1/G₂)/2, a formula that takes the arriving electrons' directions to be randomised. 1 fΩ m² is 10⁻¹⁵ Ω m². Those sizes and methods are of the cell with 3.46 guests per nm². The clean boundary has the same cutoffs, in its own repeat.", "structure_found_by": "The clean boundary is flat, ordered and at 0 K. 2,924 trials on interatomic potentials, ranked by the learned potential PET-MAD, proposed its forms. r²SCAN relaxed the best in a periodic bicrystal, whose boundaries are about 13 Å apart, and this is the lowest that ended soundly, or the simplest that ties with it. It was then set between two perfect crystals at r²SCAN's lattice, which were held at the offset of that bicrystal's grains, and r²SCAN relaxed the 20 Å between them again, in a slab with about 7 Å or more of each. At 1.15 guests per nm², a learned potential proposed the guest's sites, r²SCAN relaxed 6 of them, and the lowest sound one was taken. Each denser cell starts from that site in a smaller repeat, with no new search, so it needn't be the lowest form at its coverage, and whether it would form wasn't calculated. Every cell was relaxed as a bicrystal with guests at one of its two boundaries, whose grains could part and slide, and then between perfect crystals as the clean one was. The guests are an ordered array, and not a random one. The dilute guest had no moment over 0.1 μB, so no cell has spin.", "tests": "On 15 ordered grain boundaries in 11 conductors, 25 Å of each crystal in the slab changed the resistance by at most 0.5%. Relaxing a region about 10 Å thicker around each of those boundaries changed its resistance by at most 2%. As a second code, SIESTA with TBtrans repeated 200 of our smaller ordered boundaries in PBEsol, on the same structures and by the same formula. Of those, 95 had a guest, and 183 were drawn at random. It gave no result on 2 more. Our DFT code's whole resistance differed from SIESTA's by a median 1.3%, and by at most 20%. In seven null tests, in which the guest was the host's own atom in a shaken supercell, the resistance came within 1.5% of the clean boundary's, and our margin for a real change is twice that. Without the refined run, what the guests add in the main method moved by a median 0.2% of the clean boundary's resistance, and by at most 3%, in 51 cells of 19 cases. A null test at copper's coherent twin was then 3.6% off, so without that run the margin is 7% at a boundary that reflects under a tenth.", "lab_check": "We found no usable measurement of what a known amount of an impurity adds to a boundary's resistance. On elemental metals' clean boundaries this method missed its lab check, as in earlier studies, since real polycrystals resisted up to several times as much.", "the_dilute_site": {"about": "In r²SCAN, PBEsol and RPBE, on r²SCAN's structures, scaled to each method's lattice, at a fixed length and at 0 K. A negative energy favours the boundary over the guest's lowest site in the bulk. In 20 tests, twice the area moved such an energy by about 0.04 eV on average (3 to 6% of the mean size), and by 0.2 eV at most. The lab check above isn't of these energies.", "sort": "in place of Mo", "distance_from_the_boundary's_plane_A": 0.54, "segregation_energy_eV": {"r²SCAN": -1.11, "PBEsol": -1.03, "RPBE": -1.02}}, "by_coverage": [{"guests_per_nm2": 1.15, "guests'_spacing_along_their_rows_and_between_those_A": [9.5, 9.2], "doubts": ["Some of these results are doubtful; see the notes after them."], "results": {"r²SCAN": {"specific_resistance_fOhm_m2": 0.814, "conductance_per_fOhm_m2": 0.6063, "perfect_crystal's_ballistic_conductance_per_fOhm_m2": 1.2, "percent_of_channels_reflected": 49.3, "program's_estimate_of_the_k_sum's_error_in_the_conductance_percent": 0.8}, "PBEsol": {"specific_resistance_fOhm_m2": 0.767, "conductance_per_fOhm_m2": 0.6346, "perfect_crystal's_ballistic_conductance_per_fOhm_m2": 1.24, "percent_of_channels_reflected": 48.7, "program's_estimate_of_the_k_sum's_error_in_the_conductance_percent": 0.7}, "LAK": {"specific_resistance_fOhm_m2": 0.871, "conductance_per_fOhm_m2": 0.5756, "perfect_crystal's_ballistic_conductance_per_fOhm_m2": 1.15, "percent_of_channels_reflected": 50.1, "program's_estimate_of_the_k_sum's_error_in_the_conductance_percent": 0.7}}, "clean_boundary's_specific_resistance_fOhm_m2": {"r²SCAN": 0.861, "PBEsol": 0.811, "LAK": 0.937}, "added_resistance_fOhm_m2": {"r²SCAN": -0.047, "PBEsol": -0.044, "LAK": -0.066}, "added_as_percent_of_the_clean": {"r²SCAN": -5, "PBEsol": -5, "LAK": -7}, "agreement": "All 3 methods with a value have it lower the resistance, by 5% to 7%.", "in_r²SCAN": {"guest's_neighbours_within_1.25_times_its_shortest_bonds_A": {"Mo": [2.46, 2.46, 2.67, 2.67, 2.81, 2.82, 2.96, 2.96, 3.04, 3.05]}, "widening_over_the_clean_boundary_A": -0.02, "grains'_slide_from_the_start_A": 0.23, "largest_change_in_a_distance_under_3.5_A_from_the_start_A": 0.12, "guest's_Bader_charge_e": -0.9}, "notes_on_the_results": {"doubts": ["In r²SCAN and PBEsol and LAK this cell or the clean one lacks the second, refined self-consistent run, so their difference is less sure."]}}, {"guests_per_nm2": 3.46, "guests'_spacing_along_their_rows_and_between_those_A": [3.2, 9.2], "doubts": ["Some of these results are doubtful; see the notes after them."], "results": {"r²SCAN": {"specific_resistance_fOhm_m2": 0.795, "conductance_per_fOhm_m2": 0.614, "perfect_crystal's_ballistic_conductance_per_fOhm_m2": 1.2, "percent_of_channels_reflected": 48.8, "program's_estimate_of_the_k_sum's_error_in_the_conductance_percent": 0.9}, "PBEsol": {"specific_resistance_fOhm_m2": 0.754, "conductance_per_fOhm_m2": 0.6397, "perfect_crystal's_ballistic_conductance_per_fOhm_m2": 1.24, "percent_of_channels_reflected": 48.3, "program's_estimate_of_the_k_sum's_error_in_the_conductance_percent": 0.9}, "LAK": {"specific_resistance_fOhm_m2": 0.85, "conductance_per_fOhm_m2": 0.583, "perfect_crystal's_ballistic_conductance_per_fOhm_m2": 1.16, "percent_of_channels_reflected": 49.6, "program's_estimate_of_the_k_sum's_error_in_the_conductance_percent": 0.9}}, "clean_boundary's_specific_resistance_fOhm_m2": {"r²SCAN": 0.861, "PBEsol": 0.811, "LAK": 0.937}, "added_resistance_fOhm_m2": {"r²SCAN": -0.066, "PBEsol": -0.057, "LAK": -0.086}, "added_as_percent_of_the_clean": {"r²SCAN": -8, "PBEsol": -7, "LAK": -9}, "agreement": "All 3 methods with a value have it lower the resistance, by 7% to 9%.", "in_r²SCAN": {"guest's_neighbours_within_1.25_times_its_shortest_bonds_A": {"Mo": [2.45, 2.45, 2.67, 2.68, 2.77, 2.77, 2.96, 2.96, 3.0, 3.01]}, "widening_over_the_clean_boundary_A": -0.06, "grains'_slide_from_the_start_A": 0.28, "largest_change_in_a_distance_under_3.5_A_from_the_start_A": 0.97, "guest's_Bader_charge_e": -0.85}, "notes_on_the_results": {"doubts": ["From its start at the searched site the grains slid by 0.3 Å, and neighbours' distances changed by up to 1.0 Å. So the boundary has changed its form, and the added resistance includes that.", "In r²SCAN and PBEsol and LAK this cell or the clean one lacks the second, refined self-consistent run, so their difference is less sure."]}}], "the_boundary": {"about": "In r²SCAN, for the clean boundary in the periodic bicrystal. A bond joins atoms within 3.8 Å. An atom is disturbed if its neighbours lie, as a root mean square, over a tenth of the shortest bond from their places in either grain.", "lattice_constants_A": [3.151, 3.151, 3.151], "energy_J_m2": 2.053, "excess_volume_A3_per_A2": 0.22, "repeat's_area_A2": 28.9, "the_boundary's_plane_is": "a glide plane", "disturbed_atoms_per_nm2": 34.6, "net_bonds_missing_per_nm2": 6.9, "shortest_distances_A": {"bicrystal": {"Mo–Mo": 2.45}, "bulk": {"Mo–Mo": 2.73}}}, "structure_at_3.46_guests_per_nm2": {"guest's_place_among_the_atoms_between_counted_from_0": 17, "repeat_in_the_plane_A": [[3.1508, 0.0, 0.0], [-1.5754, 9.186, 0.0]], "lower_crystal": {"fills_the_heights_below_A": 3.377, "vectors_A": [[3.1508, 0.0, 0.0], [1.5754, 9.186, 0.0], [1.5754, 2.1614, 0.5404]], "atoms_A": [["Mo", 0.397, 1.834, 6.349]]}, "atoms_between_A": [["Mo", 0.4, 0.212, 3.649], ["Mo", 1.971, 2.375, 4.189], ["Mo", 0.393, 4.534, 4.73], ["Mo", 1.97, 6.696, 5.27], ["Mo", 0.398, 8.858, 5.811], ["Mo", 0.4, 1.83, 6.347], ["Mo", 1.966, 3.989, 6.896], ["Mo", 0.394, 6.16, 7.422], ["Mo", -1.165, 8.312, 7.974], ["Mo", 1.986, 1.293, 8.512], ["Mo", 0.362, 3.419, 9.044], ["Mo", 1.923, 5.636, 9.55], ["Mo", 0.462, 7.771, 10.173], ["Mo", 0.502, 0.74, 10.619], ["Mo", 1.837, 2.882, 11.315], ["Mo", 0.2, 5.054, 11.559], ["Mo", -0.81, 7.305, 12.635], ["Ru", 2.342, 0.28, 12.638], ["Mo", 1.333, 5.057, 13.716], ["Mo", -0.304, 2.885, 13.959], ["Mo", 1.029, 0.742, 14.657], ["Mo", 1.071, 7.773, 15.101], ["Mo", -0.389, 5.639, 15.724], ["Mo", 1.171, 3.422, 16.23], ["Mo", 2.698, 1.298, 16.762], ["Mo", -0.454, 8.316, 17.301], ["Mo", 1.138, 6.163, 17.852], ["Mo", -0.433, 3.996, 18.38], ["Mo", 1.134, 1.835, 18.93], ["Mo", 1.135, 8.864, 19.46], ["Mo", -0.436, 6.702, 20.006], ["Mo", 1.141, 4.537, 20.548], ["Mo", 2.714, 2.381, 21.086], ["Mo", 1.133, 0.218, 21.625], ["Mo", 1.135, 7.243, 22.165], ["Mo", -0.435, 5.083, 22.708]], "upper_crystal": {"fills_the_heights_above_A": 22.979, "vectors_A": [[-3.1508, 0.0, 0.0], [-1.5754, -9.186, 0.0], [-1.5754, -2.1614, 0.5404]], "atoms_A": [["Mo", -0.438, 6.704, 20.007]]}}, "run_times": ["r²SCAN relaxation between two leads, in our DFT code (62 atoms): 21 s on one H200.", "r²SCAN relaxation of a bicrystal and its third vector, in our DFT code, 2 runs (144 atoms): 219 to 429 s each on 32 vCPUs (AMD EPYC 9755, Intel Xeon).", "r²SCAN relaxation between two leads, in our DFT code, 2 runs (62 to 186 atoms): 125 to 612 s each on 32 vCPUs (AMD EPYC 9755).", "r²SCAN transmission in our DFT code, 3 runs (92 to 276 atoms): 106 to 512 s each on one H100.", "PBEsol transmission in our DFT code, 3 runs (92 to 276 atoms): 105 to 377 s each on one H100.", "LAK transmission in our DFT code, 2 runs (92 to 276 atoms): 138 to 568 s each on one H100.", "LAK transmission in our DFT code (92 atoms): 1,602 s on 32 vCPUs (AMD EPYC).", "r²SCAN relaxation of a bicrystal and its third vector, in our DFT code, 2 runs (48 atoms): 49 to 279 s each on 16 vCPUs (AMD EPYC 9755, Intel Xeon 6975P-C)."]}